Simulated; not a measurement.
{"material": "amorphous SiO₂/largely crystalline HfO₂ with an oxide layer of U", "family": "dipole layers between amorphous silica and largely crystalline hafnia", "design": {"dopant": "U", "codopant": null, "share": 50}, "added_cations_1e14_per_cm2": {"U": 7.26}, "method": "Learned potentials made this structure. NEP89 quenched the two films, and PET-MAD relaxed them, and then, with every mass set to 25 u, melted the middle of the stack at 5000 K, held it at 3200 K for 4.5 ps, cooled it to 1400 K in 9 ps and then to 100 K, and relaxed it. r²SCAN at 500 eV (PAW, Γ point, dipole correction) then relaxed it for up to 12 steps, towards 0.12 eV/Å. Atoms tagged 0 stayed where the potentials put them, and those tagged 2 moved as one body. The undoped stacks' and crystalline oxides' values were calculated beforehand in the DFT code, with the same PAW files. A threshold shift is the vacuum step of a blank, which is the same stack with a layer of HfO₂, less this stack's.", "check_against_measurements": "This method missed its check: for six elements, differences between mean shifts were 0.32 V off, where 0.25 was allowed and predicting no change gives 0.44. That supports a large change's direction, and not its size. The other quantities are unchecked. No measured shift was compared for U.", "limits": "There is no silicon channel, gate metal or fixed charge, and the layer was put at the interface by hand. The potentials have no explicit long-range electrostatics. PET-MAD's energies favour large dipoles more than r²SCAN's do, so it probably exaggerates differences between layers. The slab's free faces can set its gap. The melt's height is fixed by an assumed volume for each oxide, which the added thickness mostly repeats.", "note": "This is one small glass. Its step scatters from glass to glass by 0.6 to 1.2 V, depending on the layer, so only the mean of many is a prediction. A state's shares are as the DFT code divides it among the atoms, and another division would give other shares.", "zero_of_the_shifts": "The blank only adds HfO₂ to HfO₂, which should shift nothing, yet its vacuum step lies 0.26 ± 0.05 V from that of the stack with no layer, for an unknown cause. So the zero of these shifts is unsure by about that much, and those from the blank were mostly more negative than the measured ones.", "threshold_shift_of_all_cells_V": {"mean": -0.264, "standard_error": 0.067, "cells": 119, "mean_from_the_stack_with_no_layer": -0.005}, "r2SCAN": {"vacuum_step_hafnia_less_silica_eV": -2.59, "slab_gap_eV": 1.082, "highest_filled_state_shares": {"O": 0.95, "Si": 0.05, "Hf": 0.0, "U": 0.0}, "lowest_empty_state_shares": {"O": 0.09, "Si": 0.0, "Hf": 0.0, "U": 0.9}, "threshold_shift_V": 1.36, "largest_force_left_eV_per_angstrom": 0.457, "dopants": {"U": {"effective_coordination_number": 4.51, "oxygen_bond_angstrom": 2.012, "share_of_its_oxygens_on_Si": 0.12, "share_of_its_oxygens_on_Hf": 0.5}}, "Si_O_Si_bridges": 46, "oxygens_on_one_Si": 5, "O_O_bonds": 0}, "structure_from_the_learned_potentials": {"cell_angstrom": [10.5, 10.5, 31.0], "elements": "O Si O O Si Si O O O O O Si O Si O Si O O Si O O O O Si Si O Si O Si O Si O O O Si Si O O Si O O O Si O Si O Si Si Si O O O Si Si O O O Si O O O O O O O Si O O O O O O O O O Hf Hf O O O O O O O O Hf O O O O O O O Hf O O O O O O Hf Hf O O O O Hf O Hf Hf O O O Hf Hf O O O O Hf O O O Hf O Hf O O O Hf Hf Hf O Hf O Hf O Hf Hf Hf Hf O O Hf O O O U U O O O O U O O O O O O U U O O O O O O O O O U U U O O", "tags": "10000011001001100010110110111100101010111001000100110000111000100000101021221112222212211222121221111221111112211112122111212222222222111122111111111111111111111111111111111111", "positions_angstrom": [[8.36, 9.499, 9.842], [5.124, 1.172, 6.438], [5.323, 3.706, 8.776], [8.865, 1.651, 6.141], [7.66, 2.62, 6.66], [10.136, 1.412, 7.111], [7.458, 1.36, 12.61], [0.555, 1.106, 10.273], [8.237, 4.099, 6.408], [4.528, 6.225, 8.782], [1.57, 9.457, 10.49], [8.641, 9.618, 8.268], [7.549, 8.554, 5.416], [3.284, 1.142, 12.014], [2.023, 0.252, 12.614], [0.167, 6.698, 8.802], [8.772, 8.165, 7.566], [3.753, 8.69, 9.243], [2.812, 9.959, 9.625], [9.89, 0.076, 7.989], [0.838, 3.698, 10.455], [4.767, 1.066, 12.711], [0.75, 8.021, 8.006], [9.805, 7.644, 11.767], [0.65, 10.477, 11.541], [2.434, 0.303, 8.302], [7.267, 8.706, 10.777], [8.162, 7.756, 11.722], [2.224, 3.987, 11.25], [9.522, 0.912, 16.994], [5.025, 7.752, 8.827], [9.002, 6.321, 5.598], [6.099, 1.762, 10.482], [10.246, 2.674, 8.14], [8.916, 2.029, 12.327], [6.013, 2.256, 8.973], [7.754, 9.732, 18.503], [3.163, 4.462, 7.379], [10.388, 2.52, 9.86], [3.33, 9.948, 15.029], [6.344, 9.782, 11.545], [3.552, 1.296, 6.058], [1.809, 5.321, 7.076], [2.766, 2.669, 12.024], [9.44, 5.14, 6.626], [1.423, 5.681, 8.629], [2.34, 0.419, 6.692], [7.973, 3.719, 14.69], [8.935, 7.883, 5.957], [7.305, 10.165, 7.543], [3.603, 0.551, 10.541], [4.245, 0.068, 17.581], [4.047, 4.688, 8.771], [1.264, 8.144, 6.457], [5.156, 1.198, 8.076], [0.493, 4.634, 6.356], [6.253, 7.842, 9.87], [6.143, 0.862, 11.836], [9.02, 2.615, 10.78], [9.471, 5.82, 8.103], [0.996, 1.225, 6.286], [10.416, 8.448, 5.553], [10.268, 6.602, 12.909], [2.024, 6.709, 6.21], [6.22, 2.295, 5.948], [6.49, 9.203, 6.495], [7.465, 2.416, 8.264], [5.609, 8.139, 7.351], [10.275, 7.085, 10.299], [2.268, 9.375, 6.17], [3.316, 4.381, 10.152], [5.518, 10.246, 5.761], [4.46, 4.935, 25.534], [1.465, 1.379, 15.362], [6.944, 10.183, 23.766], [8.419, 3.184, 25.153], [9.67, 6.61, 21.405], [5.248, 8.31, 21.642], [3.946, 2.512, 16.238], [1.694, 3.18, 23.767], [4.462, 8.432, 25.53], [6.941, 3.185, 23.77], [9.667, 3.192, 23.566], [4.462, 1.434, 25.531], [5.669, 4.959, 21.974], [5.829, 4.935, 24.061], [4.42, 10.186, 23.573], [1.176, 3.968, 14.619], [8.887, 3.248, 13.445], [1.694, 6.68, 23.769], [2.02, 1.428, 25.581], [9.714, 1.436, 25.519], [5.75, 3.189, 20.064], [0.581, 4.931, 24.052], [3.186, 1.626, 21.181], [7.274, 8.435, 25.582], [2.019, 4.928, 25.582], [0.378, 1.432, 21.963], [5.348, 6.013, 19.652], [7.868, 9.525, 21.138], [1.607, 8.324, 19.219], [0.584, 8.43, 24.05], [4.416, 6.686, 23.575], [8.474, 4.85, 21.548], [0.334, 6.556, 19.689], [2.779, 6.829, 20.191], [4.386, 3.125, 21.522], [2.614, 9.494, 20.411], [9.136, 5.824, 16.737], [0.584, 1.43, 24.049], [7.275, 1.433, 25.58], [8.101, 5.106, 18.281], [5.654, 8.036, 18.21], [9.792, 10.313, 21.334], [1.64, 5.023, 20.064], [2.02, 8.432, 25.581], [7.919, 6.937, 20.356], [6.943, 6.683, 23.771], [1.697, 10.181, 23.764], [9.641, 9.445, 17.557], [0.465, 5.016, 21.898], [1.893, 7.879, 14.207], [9.713, 4.936, 25.526], [9.583, 3.063, 21.448], [9.714, 8.432, 25.522], [8.42, 6.682, 25.154], [4.414, 3.189, 23.576], [9.667, 6.685, 23.565], [7.272, 4.933, 25.584], [3.165, 3.18, 25.16], [8.421, 10.182, 25.151], [5.832, 1.433, 24.059], [9.67, 10.184, 23.565], [3.167, 10.18, 25.157], [0.076, 8.418, 21.955], [7.127, 4.89, 20.004], [8.157, 2.884, 16.119], [4.355, 6.441, 21.385], [3.166, 6.68, 25.16], [5.832, 8.434, 24.059], [4.063, 10.385, 21.385], [1.18, 9.174, 17.373], [3.119, 4.668, 21.392], [6.899, 1.489, 20.283], [2.136, 5.196, 12.347], [5.478, 4.576, 17.213], [10.349, 9.128, 12.123], [6.069, 2.297, 16.36], [4.246, 5.948, 17.499], [0.245, 3.532, 19.782], [3.124, 7.467, 17.659], [8.199, 3.076, 19.816], [10.124, 9.557, 15.256], [2.042, 3.263, 16.393], [6.361, 3.322, 14.565], [9.617, 1.067, 19.568], [10.282, 9.179, 19.533], [2.697, 4.597, 18.341], [3.073, 5.218, 15.816], [8.231, 5.259, 15.082], [1.379, 5.955, 14.156], [6.74, 8.618, 19.787], [8.326, 1.455, 21.724], [8.858, 7.71, 17.091], [6.126, 0.358, 15.702], [5.507, 10.418, 19.96], [5.147, 7.669, 15.689], [0.45, 6.313, 15.85], [5.648, 1.43, 21.975], [6.696, 1.722, 18.097], [1.389, 2.112, 17.826], [1.42, 9.907, 14.973], [9.704, 2.462, 18.168], [4.849, 9.289, 16.503], [10.129, 1.002, 12.555], [10.445, 4.035, 17.046]]}, "structure_after_r2SCAN": {"cell_angstrom": [10.5, 10.5, 31.0], "elements": "O Si O O Si Si O O O O O Si O Si O Si O O Si O O O O Si Si O Si O Si O Si O O O Si Si O O Si O O O Si O Si O Si Si Si O O O Si Si O O O Si O O O O O O O Si O O O O O O O O O Hf Hf O O O O O O O O Hf O O O O O O O Hf O O O O O O Hf Hf O O O O Hf O Hf Hf O O O Hf Hf O O O O Hf O O O Hf O Hf O O O Hf Hf Hf O Hf O Hf O Hf Hf Hf Hf O O Hf O O O U U O O O O U O O O O O O U U O O O O O O O O O U U U O O", "tags": "10000011001001100010110110111100101010111001000100110000111000100000101021221112222212211222121221111221111112211112122111212222222222111122111111111111111111111111111111111111", "positions_angstrom": [[8.353, 9.519, 9.852], [5.124, 1.172, 6.438], [5.323, 3.706, 8.776], [8.865, 1.651, 6.141], [7.66, 2.62, 6.66], [10.136, 1.412, 7.111], [7.458, 1.379, 12.618], [0.584, 1.119, 10.24], [8.237, 4.099, 6.408], [4.528, 6.225, 8.782], [1.566, 9.444, 10.453], [8.641, 9.618, 8.268], [7.549, 8.554, 5.416], [3.264, 1.176, 11.987], [2.006, 0.254, 12.561], [0.167, 6.698, 8.802], [8.772, 8.165, 7.566], [3.753, 8.69, 9.243], [2.818, 9.957, 9.606], [9.89, 0.076, 7.989], [0.785, 3.699, 10.453], [4.749, 1.124, 12.695], [0.75, 8.021, 8.006], [9.767, 7.675, 11.731], [0.66, 10.476, 11.461], [2.434, 0.303, 8.302], [7.241, 8.738, 10.772], [8.137, 7.806, 11.738], [2.189, 3.989, 11.199], [9.468, 0.724, 16.374], [5.025, 7.752, 8.827], [9.002, 6.321, 5.598], [6.098, 1.774, 10.488], [10.246, 2.674, 8.14], [8.914, 2.019, 12.233], [6.013, 2.256, 8.973], [7.719, 9.863, 18.537], [3.163, 4.462, 7.379], [10.378, 2.508, 9.816], [2.96, 10.037, 14.963], [6.323, 9.806, 11.562], [3.552, 1.296, 6.058], [1.809, 5.321, 7.076], [2.716, 2.696, 12.042], [9.44, 5.14, 6.626], [1.423, 5.681, 8.629], [2.34, 0.419, 6.692], [8.011, 3.807, 14.417], [8.935, 7.883, 5.957], [7.305, 10.165, 7.543], [3.592, 0.564, 10.534], [4.261, 0.034, 17.25], [4.047, 4.688, 8.771], [1.264, 8.144, 6.457], [5.156, 1.198, 8.076], [0.493, 4.634, 6.356], [6.241, 7.853, 9.883], [6.135, 0.886, 11.833], [8.984, 2.532, 10.679], [9.471, 5.82, 8.103], [0.996, 1.225, 6.286], [10.416, 8.448, 5.553], [10.211, 6.615, 12.876], [2.024, 6.709, 6.21], [6.22, 2.295, 5.948], [6.49, 9.203, 6.495], [7.465, 2.416, 8.264], [5.609, 8.139, 7.351], [10.243, 7.101, 10.289], [2.268, 9.375, 6.17], [3.314, 4.313, 10.128], [5.518, 10.246, 5.761], [4.409, 4.482, 24.997], [1.285, 1.564, 14.882], [6.893, 9.731, 23.23], [8.368, 2.731, 24.616], [9.614, 6.184, 20.894], [5.19, 7.87, 21.178], [3.961, 2.364, 15.557], [1.643, 2.728, 23.231], [4.411, 7.98, 24.994], [6.89, 2.732, 23.234], [9.616, 2.74, 23.029], [4.411, 0.981, 24.994], [5.625, 4.534, 21.413], [5.778, 4.482, 23.524], [4.369, 9.733, 23.037], [1.088, 4.084, 14.304], [8.956, 3.341, 13.208], [1.644, 6.228, 23.233], [1.969, 0.976, 25.044], [9.663, 0.983, 24.983], [5.632, 2.79, 19.465], [0.53, 4.478, 23.516], [3.14, 1.172, 20.65], [7.223, 7.982, 25.045], [1.968, 4.476, 25.046], [0.287, 0.97, 21.42], [5.355, 5.776, 19.149], [7.862, 8.664, 20.85], [1.536, 7.956, 18.724], [0.533, 7.977, 23.513], [4.365, 6.233, 23.038], [8.435, 4.366, 21.029], [0.239, 6.148, 19.083], [2.713, 6.433, 19.657], [4.334, 2.665, 20.974], [2.541, 9.057, 19.944], [9.228, 5.802, 16.631], [0.534, 0.977, 23.513], [7.224, 0.98, 25.044], [8.156, 4.658, 17.867], [5.783, 7.807, 17.661], [9.704, 9.838, 20.847], [1.579, 4.646, 19.534], [1.969, 7.979, 25.044], [7.879, 6.404, 19.792], [6.892, 6.231, 23.234], [1.646, 9.729, 23.228], [9.5, 9.411, 17.35], [0.444, 4.66, 21.36], [1.862, 7.969, 13.944], [9.662, 4.484, 24.99], [9.488, 2.557, 20.914], [9.664, 7.98, 24.985], [8.369, 6.229, 24.617], [4.364, 2.736, 23.039], [9.616, 6.232, 23.028], [7.222, 4.481, 25.047], [3.114, 2.727, 24.623], [8.37, 9.73, 24.614], [5.781, 0.98, 23.522], [9.619, 9.732, 23.028], [3.116, 9.727, 24.62], [0.094, 7.937, 21.452], [7.059, 4.413, 19.519], [8.093, 2.75, 15.71], [4.289, 6.023, 20.881], [3.115, 6.227, 24.623], [5.782, 7.982, 23.522], [4.0, 9.931, 20.911], [1.003, 9.082, 17.006], [3.086, 4.236, 20.806], [6.761, 0.994, 19.573], [2.108, 5.294, 12.182], [5.433, 4.441, 16.787], [10.386, 9.129, 12.118], [5.99, 2.183, 15.751], [4.215, 5.813, 17.096], [0.155, 3.169, 19.326], [3.13, 7.422, 17.261], [8.128, 2.576, 19.308], [9.895, 9.258, 14.938], [1.999, 3.095, 15.917], [6.391, 3.503, 14.18], [9.855, 0.713, 18.844], [10.198, 8.76, 19.168], [2.674, 4.342, 17.798], [3.148, 5.254, 15.419], [8.337, 5.275, 14.97], [1.385, 6.039, 13.979], [6.765, 8.123, 19.351], [8.263, 0.831, 20.987], [8.612, 7.628, 17.126], [5.982, 0.154, 15.212], [5.436, 9.862, 19.508], [4.93, 7.704, 15.175], [0.514, 6.369, 15.78], [5.61, 1.007, 21.413], [6.599, 1.549, 17.461], [1.369, 1.935, 17.34], [1.114, 9.861, 14.702], [9.657, 2.247, 17.615], [4.711, 9.234, 16.125], [10.108, 0.975, 12.501], [10.445, 3.888, 16.654]]}, "run_times": ["melt and quench of 2 cells with the learned potential PET-MAD, 64 runs (176 atoms): 2,322 to 5,152 s each on 4 vCPUs (AMD EPYC, Intel Xeon).", "r²SCAN relaxation, 127 runs (176 atoms): 468 to 9,899 s each on 16 vCPUs (AMD EPYC, Intel Xeon).", "HSE06 single point, 4 runs (176 atoms): 691 to 1,403 s each on 16 vCPUs (AMD EPYC, Intel Xeon)."]}